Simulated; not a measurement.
{"formula": "YWN3", "space_group": "P2_1/m", "property": "band gap", "method": {"name": "HSE06, without phonons or spin–orbit coupling, but for the values that name the coupling", "program": "dft", "known_error": "In our tests on 150 semiconductors to which it gave 1 to 4 eV, HSE06 missed the measured gap by 0.3 eV on average, and was up to about 1 eV too narrow in ionic ones."}, "notes": ["The change that spin–orbit coupling makes to the gap is from HSE06 made self-consistent with it."], "caution": "The crystal's structure or ground state is in some doubt; see the notes after the results.", "structure": {"cell": {"a": 5.714, "b": 3.633, "c": 7.924, "beta": 108.28}, "sites": [["Y", "2e", 0.2015, 0.25, 0.3998], ["W", "2e", 0.3847, 0.25, 0.8197], ["N", "2e", 0.0728, 0.25, 0.6539], ["N", "2e", 0.5612, 0.25, 0.6637], ["N", "2e", 0.6324, 0.25, 0.0904]], "relaxed_in": "r²SCAN", "starting_structure": "a calculated one from the Materials Project"}, "values": {"band_gap_eV": 2.4, "gap_type": "direct", "valence_top_at": "Γ", "conduction_bottom_at": "Γ", "least_direct_gap_eV": 2.4, "band_gap_with_spin_orbit_eV": 2.41, "least_direct_gap_with_spin_orbit_eV": 2.41}, "ground_state": {"method": "r²SCAN", "program": "dft", "energy_above_hull_meV_per_atom": 36, "band_gap_eV": 1.75, "band_gap_with_spin_orbit_eV": 1.75, "magnetic_order": "none"}, "notes_on_the_results": {"notes": ["The remaining notes are on the crystal's structure and ground state.", "The crystal lies 36 meV per atom above another structure of this formula, one from our own calculations in space group Pnma."]}, "run_times": {"this_property": ["HSE06 single point with band energies (10 atoms, 60 k-points, bands at 2 k-points): 14 s on 16 vCPUs (AMD EPYC).", "HSE06 single point (10 atoms, 30 k-points): 9 s on 16 vCPUs (AMD EPYC).", "HSE06+SOC single point (10 atoms, 30 k-points): 29 s on 16 vCPUs (AMD EPYC).", "Together these used 14 vCPU-minutes."]}}